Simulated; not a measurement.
{"formula": "CsCrPuO6", "space_group": "Imma", "property": "band gap", "method": {"name": "HSE06, without phonons or spin–orbit coupling", "program": "The DFT code, with its own PAW data", "known_error": "We have no test on such magnets, and in our tests on four magnetic dioxides of actinides HSE06 missed the measured gap by 0.3 eV on average."}, "notes": ["HSE06 can hold up moments and open a false gap in a compound that is really a metal, as many with one d electron or a mixed valence are.", "HSE06 with spin–orbit coupling isn't set up here for magnets.", "Spin–orbit coupling, which is left out, splits a partly filled f shell, and may change this gap markedly.", "The remaining notes are on the crystal's structure and ground state.", "A partly filled 5f shell has several states in r²SCAN, and a calculation can end in one that is up to 0.1 eV per atom above the lowest, with another gap and another ranking of the magnetic orders.", "r²SCAN puts the filled 5f levels of plutonium too high and the empty ones too low, which can close a gap, and then makes its magnetic order unreliable.", "Without a U, r²SCAN can turn an insulating oxide or halide with moments into a metal.", "r²SCAN can give a metal moments that are too large, or that the real one lacks, and can choose the wrong order."], "caution": "The crystal's structure or ground state is in some doubt; see the notes after the results.", "values": {"band_gap_eV": 1.17, "gap_type": null, "least_direct_gap_eV": null, "band_gap_with_spin_orbit_eV": null}, "structure": {"cell": {"a": 6.929, "b": 7.752, "c": 10.286}, "sites": [["Cs", "4e", 0, 0.25, 0.6127], ["Cr", "4c", 0.25, 0.25, 0.25], ["Pu", "4a", 0, 0, 0], ["O", "4e", 0, 0.25, 0.2929], ["O", "4e", 0, 0.25, 0.9188], ["O", "16j", 0.2009, 0.071, 0.1222]], "relaxed_in": "r²SCAN", "starting_structure": "a calculated one from the Alexandria database"}, "ground_state": {"method": "r²SCAN", "program": "dft", "energy_above_hull_meV_per_atom": 179, "band_gap_eV": 0.0, "band_gap_with_spin_orbit_eV": 0.0, "magnetic_order": "ferromagnetic"}, "notes_on_the_results": {"notes": ["By itself the majority spin has a gap of 1.17 eV, and the minority spin one of 3.16.", "The band edges were sought over the whole zone, but the least direct gap wasn't.", "HSE06's state is the lowest that the DFT code found in a search among other orbitals, spin states and valences, in the ground state's cell and magnetic order.", "It lies 8.0 meV per atom below the state that HSE06 reaches without a search, which over the whole zone has no gap, or one under 0.05 eV.", "Its electrons have less symmetry than the structure, which wasn't relaxed in that state.", "A distortion would probably widen the gap.", "The search can miss a lower state, and doesn't try orders of the charges or orbitals that need a larger cell.", "The gap is from a k-mesh of 64 points, and changes by under 1% on one of 216.", "The structure was relaxed as a metal's, since r²SCAN leaves it no gap.", "The remaining notes are on the crystal's structure and ground state.", "The ground state's moments on plutonium are the spins alone, without the orbital moments that spin–orbit coupling brings. The real moments on plutonium, and their order, may be quite different, or they may vanish.", "Spin–orbit coupling takes the ground state's density of states at the Fermi level from 0.10 to 0.15 per eV per atom."]}, "run_times": {"this_property": ["HSE06 single point (18 atoms, 4×4×4 k-mesh, spin-polarised): 64 s on 16 vCPUs (Intel Xeon).", "HSE06 search for a lower state of the electrons (18 atoms, 4×4×4 k-mesh, spin-polarised): 15 min on 16 vCPUs (Intel Xeon).", "HSE06 single point with a search for the band edges (18 atoms, 4×4×4 k-mesh, spin-polarised): 64 s on 16 vCPUs (Intel Xeon).", "HSE06 single point with a search for the band edges, on a denser k-mesh (18 atoms, 6×6×6 k-mesh, spin-polarised): 3.8 min on 16 vCPUs (Intel Xeon).", "HSE06 single point, repeated for the band edges of the state without a search (18 atoms, 4×4×4 k-mesh, spin-polarised): 49 s on 16 vCPUs (Intel Xeon).", "HSE06 single point for the band edges of the state without a search (18 atoms, 4×4×4 k-mesh, spin-polarised): 39 s on 16 vCPUs (Intel Xeon).", "Together these used 6.0 vCPU-hours."]}}